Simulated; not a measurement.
{"formula": "Ag2MgBr4", "space_group": "I-42m", "property": "spin–orbit splittings at the band edges", "method": {"name": "r²SCAN with spin–orbit coupling", "program": "dft", "known_error": "In our tests on 11 semiconductors with no atom heavier than tellurium, r²SCAN's split-off energies were typically 5% under the measured ones (in Carrier and Wei, arXiv:cond-mat/0403409), while its gaps are usually too narrow, and its spin splittings have had only one test against measurement (Sakano et al., arXiv:1205.3005)."}, "notes": ["The bands, and so the gap, were made self-consistent with spin–orbit coupling, with no atom moved.", "The remaining notes are on the crystal's structure and ground state.", "r²SCAN+rVV10 puts Cu's and Ag's filled d levels too high, so such a compound's gap is typically 1 to 2 eV too narrow, and can close."], "values": {"r²SCAN_gap_without_the_coupling_eV": 2.67, "r²SCAN_gap_with_the_coupling_eV": 2.61, "valence_top_at": "Γ", "conduction_bottom_at": "Γ", "valence_spin_splitting_meV": 6, "valence_spin_splitting_coefficient_α_eV_Å": 0.14, "conduction_spin_splitting_meV": 0, "conduction_spin_splitting_coefficient_α_eV_Å": "under 0.05"}, "structure": {"cell": {"a": 5.948, "c": 11.828}, "sites": [["Ag", "4d", 0, 0.5, 0.25], ["Mg", "2a", 0, 0, 0], ["Br", "8i", 0.2553, 0.2553, 0.1093]], "relaxed_in": "r²SCAN+rVV10", "starting_structure": "a calculated one, made by putting other elements into a structure from the Materials Project or the Crystallography Open Database and relaxing it with the learned potential PET-OMat"}, "ground_state": {"method": "r²SCAN+rVV10", "program": "dft", "energy_above_hull_meV_per_atom": 87, "magnetic_order": "none"}, "notes_on_the_results": {"notes": ["Without the coupling, neither edge is a threefold level that lies clear of the other bands, so no split-off energy is given.", "Spins at the valence edge: the band's two branches lie 6.4 meV apart. The edge lies 0.025 Å⁻¹ from Γ, where time reversal makes them meet, and under 1 meV higher than the band there. Near Γ they part by 2αk, with a linear coefficient α of 0.14 eV Å across [0 0 1] and next to nothing along it. The two branches carry next to no spin.", "Spins at the conduction edge: the band's two branches lie within 1 meV of each other. Near Γ they have no splitting that is linear in k, or one with a coefficient under 0.05 eV Å. The fit gives about 0.020, which is too small to be resolved here."]}, "run_times": {"this_property": ["r²SCAN single point, 2 runs (7 atoms): 11 s (75 k-points) and 14 s (200 k-points) on 4 vCPUs (Intel Xeon).", "r²SCAN single point with band energies, 2 runs (7 atoms, 75 k-points): 9 s (bands at 3 k-points) and 19 s (bands at 49 k-points) on 4 vCPUs (Intel Xeon).", "r²SCAN+SOC single point with band energies (7 atoms, 75 k-points, with a search for the band edges over many further k-points): 28 s on 16 vCPUs (Intel Xeon).", "Together these used 11 vCPU-minutes."]}}